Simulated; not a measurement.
{"formula": "Ti5MoFe4", "space_group": "P4/mmm", "property": "optical response and colour of a metal", "method": {"name": "r²SCAN", "program": "dft", "known_error": "In our tests on 21 metals, its reflectance near 633 nm missed the measured one by 4 percentage points in the median, but by 19 to 28 in copper, TiN and AuAl₂, and in an earlier test by 38 in VN."}, "notes": ["The spectrum is that of independent particles, without local fields or spin–orbit coupling. The free electrons' damping isn't calculated, but taken as 0.1 eV. The transitions between bands are smeared by 0.1 eV, and their lifetimes, which would smooth peaks and dips, are left out.", "A reflectance is a flat surface's at normal incidence, and the colour is that of its mirror reflection in daylight. They and ε are means over polarisations. The film is free-standing and has that mean ε, and the sunlight is AM1.5G. The sphere is far smaller than the wavelength, and a value for a range is a mean over photon energy.", "The lowest plasmon is taken as the first energy at which ε₁ rises through zero with an ε₂ under 2, or under 5 if that zero is sharp. The strongest peak of energy loss can lie far higher. Over 8 eV ε₁ often grazes zero, so the plasmon can be many eV wide, and another zero could have counted. Its energy hasn't been tested against measurement.", "The remaining notes are on the crystal's structure and ground state.", "r²SCAN puts the magnetic metals Cr, Fe and Co too low in energy beside many of their compounds, so one that has been made can seem unstable, most of all where that element is among its competing phases."], "structure": {"cell": {"a": 2.969, "c": 15.11}, "sites": [["Ti", "1a", 0, 0, 0], ["Ti", "2g", 0, 0, 0.194], ["Ti", "2g", 0, 0, 0.3881], ["Mo", "1d", 0.5, 0.5, 0.5], ["Fe", "2h", 0.5, 0.5, 0.0965], ["Fe", "2h", 0.5, 0.5, 0.2897]], "relaxed_in": "r²SCAN", "starting_structure": "a calculated one from the Alexandria database"}, "values": {"unscreened_plasma_energy_of_free_electrons_eV": 4.2, "least_unscreened_plasma_energy_over_polarisations_eV": 2.76, "polarisation_of_plasmon_and_onset": "across c", "lowest_plasmon_eV": 10.33, "interband_onset_eV": null, "reflectance_percent": {"450 nm": 59, "550 nm": 59, "633 nm": 60, "650 nm": 59}, "permittivity_at_633_nm": {"ε1": 12, "ε2": 37}, "interband_ε2": {"0.5 eV": 30, "0.75 eV": 29, "1 eV": 33, "1.25 eV": 29, "1.5 eV": 29, "2 eV": 36, "3 eV": 29, "5 eV": 11}, "colour_CIELAB": {"L*": 81, "a*": 1, "b*": 0, "C*": 1}, "sunlight_absorbed_by_an_opaque_piece_percent": 41, "daylight_through_a_10_nm_film_percent": 12, "width_of_hyperbolic_range_eV": 0.0, "absorption_of_a_small_sphere_in_water_um2_per_um3": {"400 to 700 nm": 7.8, "700 to 1350 nm": 3.4}, "mean_interband_ε2_from_800_to_2500_nm": 30}, "ground_state": {"method": "r²SCAN", "program": "dft", "energy_above_hull_meV_per_atom": 45, "magnetic_order": "none"}, "notes_on_the_results": {"notes": ["The free electrons' plasma energy is 4.20 eV (4.8 across c and 2.8 along c). The plasmon is given for light polarised across c, where the crystal conducts best. That polarisation's ε₁ first rises through zero at 0.77 eV, but with an ε₂ of 39 that is too damped to count as a plasmon. The lowest zero that is sharp, or has little loss, is the plasmon at 10.33 eV.", "Up to 8 eV, the mean ε₂ of the transitions between bands has local peaks of 36 at 2.0 eV and 27 at 4.2 eV. For light polarised across c, the ε₂ of the transitions between bands is already over 1 at 0.3 eV, the lowest energy that is looked at, so no onset is given. A clear window, in which it stays under 1 just above the plasmon, is looked for only where the plasmon lies under 5 eV.", "Between 0.5 and 5 eV, a small sphere of it in water absorbs with its most prominent peak at 3.72 eV, where its cross-section for each volume is 22 μm² per μm³ and ε is −1.7 + 17i for the polarisation that absorbs most. By 5 eV that cross-section has risen further, to 33. The sphere's plasmon needs ε₁ near −3.5 and a small ε₂.", "From 3.81 eV to 4.15 eV, ε₁ is negative for one polarisation and positive for another, and that is the widest of several such stretches. But to count as hyperbolic it has to be larger in size than ε₂ in both, and no such range is 0.05 eV wide. Within that stretch it comes nearest at 3.87 eV, where ε is −0.99 + 19i across c and 0.88 + 19i along c."]}, "run_times": {"this_property": ["r²SCAN single point with independent-particle optics (10 atoms, 484 k-points, 242-point k-mesh for the optics, 163 bands, k·p interpolation between the k-points): 2.3 min on 4 vCPUs (AMD EPYC)."]}}